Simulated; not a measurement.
{"formula": "Y3ZrZn2", "space_group": "P4/mmm", "property": "Bader charges", "method": {"name": "r²SCAN, with Bader's analysis of the density", "program": "our DFT code", "known_error": "In our tests on over 100 crystals, our DFT code's and VASP's mean charges of an element differed by 0.01 e in the median, and by about 0.3 e at most, in perchlorates, where our DFT code's match a calculation with all the electrons."}, "notes": ["Sites are numbered by element in the order of the structure's list, and are given only where an element's atoms differ by 0.05 e or more.", "A Bader charge is not an oxidation state: in a salt it's usually smaller, and in an alloy it also counts how the atoms share the space.", "Our own script averages the atoms' charges, and gives any maximum of the density on a bond between two like atoms of a non-metal or metalloid to those atoms.", "Electrons between the atoms, as in an electride, count as an atom's unless the density has a maximum there.", "The remaining notes are on the crystal's structure and ground state.", "r²SCAN can give a metal moments that are too large, or that the real one lacks, and can choose the wrong order."], "values": {"mean_charges_e": {"Y": 1.31, "Zr": -0.98, "Zn": -1.48}, "charges_of_unlike_sites_e": {"Y1": 1.46, "Y2": 1.24}, "mean_basin_volumes_Å3": {"Y": 18.6, "Zr": 35.2, "Zn": 27.7}}, "structure": {"cell": {"a": 3.512, "c": 11.886}, "sites": [["Y", "1a", 0, 0, 0], ["Y", "2g", 0, 0, 0.307], ["Zr", "1d", 0.5, 0.5, 0.5], ["Zn", "2h", 0.5, 0.5, 0.1526]], "relaxed_in": "r²SCAN", "starting_structure": "a calculated one from the Alexandria database"}, "ground_state": {"method": "r²SCAN", "program": "our DFT code", "energy_above_hull_meV_per_atom": 69, "magnetic_order": "antiferromagnetic"}, "run_times": {"this_property": ["Our DFT code, r²SCAN single point with Bader charges (12 atoms, 294 k-points, spin-polarised): 39 s on 16 vCPUs (Intel Xeon)."]}}